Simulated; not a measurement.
{"step": "RhCl(CO)2* + AlCl3* → AlCl4* + Rh(CO)2*", "face": "RhAl(110)", "about": "Part of a network of reactions for the thermal atomic layer deposition of RhAl on itself. The slab was cut from the crystal at rev-vdW-DF2's lattice (a = 2.990 Å), and is 6.4 Å thick, with its lowest 50% of atoms held and Al and Rh outermost. In rev-vdW-DF2 it had the lowest surface energy of 8 endings of 5 low-index faces that aren't polar, each in its smallest cell, at chemical potentials midway between those of the film's equilibria with its two neighbouring solids. In rev-vdW-DF2's tests of this slab with Cl, CO and an adatom, a finer k-mesh than the energies' moved an energy of adsorption by up to 0.04 eV (2.3%), a wider cell (where the site was the same) by 0.009 eV (0.5%), and more held layers by 0.06 eV (3.7%), where the percentages are of those energies' mean size.", "method": "Plane-wave PAW DFT in our DFT code. rev-vdW-DF2 made the structures and vibrations, from starts that learned potentials proposed, and r²SCAN+rVV10, optB88-vdW and RPBE are single points on those structures. optB88-vdW is close kin to rev-vdW-DF2, so their agreement shows little, and RPBE has no dispersion, so it binds large fragments too weakly. A star marks what is adsorbed. Each fragment is alone in its cell on a clean face, where a film that grows is crowded and rough. Energies are electronic, with no zero-point energy unless they say so. The slab is Al56Rh56, with its lowest 56 atoms held, in a cell of 1.77 nm² by 25 Å, with a dipole correction. Its k-mesh is 2×2 shifted for structures and 2×2 shifted for energies, which are extrapolated from a Gaussian smearing of 0.2 eV. Each energy had a search for lower electronic states. rev-vdW-DF2's also tested for a magnet, and the other methods have spin only where it found one. Wavenumbers are with the slab held still, so by the reduced mass the stretch of a bond to one of its atoms is too low, by up to about half where that atom is much the lighter. Reactants and products are each at their lowest found, and apart, from runs that aren't among those timed here. For a metal complex that any cycle doses, a whole silane, H2, O2, O3 and N2O, that is only among the forms in which it lands from the gas. Atoms count as bonded within 1.22 times the sum of their covalent radii plus 0.1 Å, and hollows of different stacking aren't told apart.", "search": "The learned potential PET-MAD began 36 scans and 80 guesses with the bonds half made, and refined the lowest. Another learned potential climbed from 32 copies of the lowest tops. DFT tried 3 of the lowest paths, and a lower one may exist. Moves between sites and conformers are taken to be faster than the step. One calculator jumped between all these structures, which is the likely cause of any warning on its trajectory's energy.", "known_errors": ["Against 15 barriers of small molecules on Ru, Rh, Ir and NiAl, derived from measurements (three are those of functionals that match molecular beams, one of them RPBE), the mean absolute error was 0.41 eV (46% of the mean size) in rev-vdW-DF2, 0.50 (55%) in r²SCAN+rVV10, 0.35 (39%) in optB88-vdW and 0.16 (18%) in RPBE. On average rev-vdW-DF2 put the 7 from the gas 0.56 eV (77%) too low, the 5 splittings on the surface 0.29 eV (31%) too low and the 3 recombinations 0.28 eV (22%) too high. In rev-vdW-DF2, 29 differences between them of over 0.2 eV (0.87 on average) were 58% off, and 86% had the right sign. So rev-vdW-DF2 missed our pass mark (0.2 eV and 25%, with differences under 50% off and 85% right in sign). RPBE met it. Trends between faces are barely tested. No measured case had a halogen, a precursor or a large ligand, or was on Mo or a silicide.", "In all 26 whole reactions that were checked against tabulated enthalpies (of metal halides, carbonyls and RuO₄), all four methods put the way from the gaseous precursor to the film too far uphill, by a mean 1.6 to 1.9 eV a molecule (47% to 57% of the mean size). Their spread doesn't show this error, and how it's shared among the steps is unknown.", "A random 162 steps were searched again on PET-MAD alone, about three times as hard and from another seed. In rev-vdW-DF2 its top was over 0.1 eV lower (about 14% of a typical barrier) in 24, and that much higher in 11. Only 10 of the lower ones were converged saddles that lead to the products, and those were at most 0.5 eV lower.", "As a test of the program alone, VASP made r²SCAN+rVV10 single points on the same structures for 1099 steps of smaller fragments without spin. Its barriers differed from our DFT code's by a mean 0.004 eV (0.6% of their mean size), and by at most 0.03."], "outcome": "On the lowest proposed path DFT couldn't converge this step's saddle, so the barrier is only an estimate, which may be too high or too low. The top is no stationary point: DFT relaxed it with its reacting coordinates held where PET-MAD's path was highest, and with springs on any other bond within the adsorbate that was about to part. Its distances from the slab were held too, as a first relaxation slid away from that point or was otherwise unsound. ", "reaction_energy_eV": {"rev-vdW-DF2": -0.31, "r²SCAN+rVV10": -0.34, "optB88-vdW": -0.4, "RPBE": -0.45, "range": "0.14 eV, 37% of their mean size (0.09 eV without RPBE)", "signs": "agree"}, "in_rev-vdW-DF2": {"apart": {"RhCl(CO)2*": "Rh to 1 Al and 2 Rh; C to 1 Rh (×2); Cl to 1 Al and 1 Rh", "AlCl3*": "Al to 1 Al and 1 Rh; Cl to 1 Rh; Cl to 1 Al", "AlCl4*": "Cl to 1 Rh (×2); Cl to 1 Al", "Rh(CO)2*": "Rh to 2 Al and 2 Rh; C to 1 Rh (×2)"}, "at_the_top": {"bonds_to_the_slab_Å": {"Rh1–Al(s)": [2.42, 2.54], "Rh1–Rh(s)": [2.77, 3.13], "C4–Rh(s)": [2.1], "Cl6–Al(s)": [2.52], "Cl6–Rh(s)": [2.52], "Al7–Rh(s)": [2.42], "Al7–Al(s)": [3.15], "Cl9–Rh(s)": [2.53]}, "own_bonds_Å": {"Rh1–C2": 1.91, "C2–O3": 1.15, "Rh1–C4": 1.96, "C4–O5": 1.18, "Rh1–Cl6": 2.59, "Al7–Cl8": 2.18, "Al7–Cl9": 2.3, "Al7–Cl10": 2.15}, "bader_charge_e": -1.37, "bader_charges_e": {"Rh1": -0.35, "C2": 0.98, "O3": -1.1, "C4": 0.82, "O5": -1.11, "Cl6": -0.56, "Al7": 2.23, "Cl8": -0.8, "Cl9": -0.69, "Cl10": -0.8}, "work_function_eV": {"clean": 5.02, "with_it": 5.68}, "d_band_centre_of_the_bonded_atoms_when_clean_eV": -1.62, "largest_move_of_a_slab_atom_Å": 0.15, "wavenumbers_cm-1": "16i 29 34 36 41 44 64 74 82 90 97 125 128 147 170 181 192 201 235 314 318 358 380 412 416 432 452 482 1801 2015"}}, "notes": ["Whatever has over nine atoms other than H is in a wider cell than the rest. Each energy is taken against its own cell's clean slab."], "run_times": ["a search for a fragment's poses with the learned potential PET-MAD (118 atoms): 1,229 s on 16 vCPUs (AMD EPYC).", "a search for a step's saddles with the learned potential PET-MAD (122 atoms): 3,976 s on 16 vCPUs (AMD EPYC).", "rev-vdW-DF2 search for a saddle and its ends in our DFT code, with the learned potential PET-MAD choosing the steps (122 atoms): 2,216 s on 16 vCPUs (AMD EPYC).", "rev-vdW-DF2 relaxation of a slab in our DFT code (112 atoms): 67 s on 16 vCPUs (AMD EPYC).", "rev-vdW-DF2 single point on a slab in our DFT code, with a search for lower electronic states, 3 runs (112 to 122 atoms): 44 to 496 s each on 16 vCPUs (AMD EPYC).", "r²SCAN+rVV10 single point on a slab in our DFT code, with a search for lower electronic states, 2 runs (112 to 122 atoms): 207 to 348 s each on 16 vCPUs (AMD EPYC, Intel Xeon).", "optB88-vdW single point on a slab in our DFT code, with a search for lower electronic states, 2 runs (112 to 122 atoms): 58 to 60 s each on 16 vCPUs (AMD EPYC).", "RPBE single point on a slab in our DFT code, with a search for lower electronic states, 2 runs (112 to 122 atoms): 36 to 45 s each on 16 vCPUs (AMD EPYC).", "searches for saddles and their ends with a learned potential, and not DFT (122 atoms): 33 s on one shared H100.", "rev-vdW-DF2 relaxation of a held top in our DFT code, with the learned potential PET-MAD choosing the steps (122 atoms): 210 s on 16 vCPUs (Intel Xeon).", "rev-vdW-DF2 force constants of an adsorbate by finite differences in our DFT code, 2 runs (122 atoms): 673 to 873 s each on 16 vCPUs (AMD EPYC)."]}